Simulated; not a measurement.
{"material": "amorphous Sn₆₀Mg₂₄Ge₁₆ oxide", "nominal_atomic_percent": {"Ge": 5.8, "Mg": 8.7, "O": 63.77, "Sn": 21.74}, "how_its_cells_were_made": "The learned potential PET-MAD-S 1.6 cooled 6 melts of about 101 atoms (starting temperature 2900 to 3500 K) at 64 to 77 K/ps, with its pressure corrected to DFT's, to 45% of their starting temperature, and then to 300 K in a few ps. VASP, in r²SCAN+rVV10 without spin, then relaxed each glass's atoms and volume at 0 K. Springs kept the hot anions from pairing. So fast a quench leaves more disorder than a real glass has, and the composition may really crystallise or unmix.", "cells": 6, "density": {"method": "The volume that VASP's r²SCAN+rVV10 gave after the learned potential's quench.", "known_error": "It was 4% from the measured density (root mean square) in 45 oxide glasses and dense films.", "g_per_cm3": 5.67}, "thermal_conductivity": {"method": "Calculated by the harmonic theory of Allen and Feldman, in r²SCAN+rVV10 without spin, by our plane-wave PAW DFT code. That relaxed each cell's atoms again at its volume, to 0.003 eV/Å, and found its force constants by perturbation theory, at 500 eV and Γ. They were interpolated to 4×4×4 wavevectors, with the long-ranged forces of the Born charges. A mode's diffusivity sums its couplings to the others by the heat flux, and we gave that sum's delta function a Gaussian's standard deviation of 1.1 to 1.2 meV, which is four spacings of the lower half of the modes. The modes have Bose–Einstein statistics, and the structure is frozen at every temperature. Anharmonicity, the long free paths of sound waves, any electrons' heat and a film's interfaces are left out.", "known_error": "It usually reads low, and it failed its check on films. For about 55 bulk oxide glasses at room temperature, it gave a median 0.8 of the measured value, and 0.65 to 1.1 for eight in ten. About a quarter of those were measured as diffusivities, which we multiplied by our own heat capacities. For 19 oxide and nitride films the median was 0.8 too, but that range was 0.5 to 1.6, and it predicted the changes between one laboratory's films no better than assuming none. In–Zn and In–Ga–Zn oxides read 0.45 to 0.75, and no oxide of Hf or Zr could be checked. Other temperatures are nearly unchecked, and the cold values can be much lower still, as Si₃N₄'s was at 100 K.", "numerical_tests": "In tests on three to fourteen oxide cells each, other k-points, a higher cutoff or HSE06 moved the value at 300 K by under 2%. Twice the atoms moved Al₂O₃'s by 2%, and SiO₂'s by −1 ± 8%. VASP's force constants, with our own sum, agreed within 3% in two cells.", "at_300_k_w_per_m_k": 0.824, "its_standard_error_over_the_cells": 0.01, "by_cell_at_300_k_w_per_m_k": {"1": 0.832, "2": 0.773, "3": 0.84, "4": 0.819, "5": 0.835, "6": 0.844}, "thermal_diffusivity_at_300_k_mm2_per_s": 0.333, "by_temperature_w_per_m_k": {"100 K": 0.426, "150 K": 0.584, "200 K": 0.693, "250 K": 0.77, "300 K": 0.824, "400 K": 0.89, "500 K": 0.927, "600 K": 0.949}}, "minimum_thermal_conductivity": {"method": "Cahill and Pohl's formula, for comparison, with the speeds of sound from Voigt's averages of VASP's r²SCAN+rVV10 elastic constants. For those a learned potential proposed how the ions follow a strain.", "known_error": "For about 75 oxides and nitrides, the value at 300 K was a median 1.0 times the measured one, and 0.7 to 1.6 for eight in ten. Such cells' Young's moduli average about a fifth under the measured ones, so the speeds are probably a tenth low.", "longitudinal_and_transverse_speeds_km_per_s": [5.47, 2.86], "at_300_k_w_per_m_k": 1.0, "at_high_temperature_w_per_m_k": 1.2}, "thermodynamics": {"method": "Our harmonic sums over the same r²SCAN+rVV10 modes of our DFT code, at constant volume.", "known_error": "They weren't checked against measurements. They leave out anharmonicity, expansion, the glass transition and the configurational entropy.", "heat_capacity_j_per_g_k": {"100 K": 0.172, "150 K": 0.265, "200 K": 0.339, "250 K": 0.395, "300 K": 0.437, "400 K": 0.49, "500 K": 0.521, "600 K": 0.54}, "vibrational_entropy_at_300_k_j_per_k_and_mole_of_atoms": 18.7, "zero_point_energy_mev_per_atom": 71.2}, "vibrations": {"method": "Our sums over the same harmonic r²SCAN+rVV10 modes and Allen–Feldman diffusivities of our DFT code, with the cells pooled. A participation ratio is 1 where all atoms share a mode's energy equally.", "known_error": "They weren't checked against measurements. In four cells of various glasses, VASP's wavenumbers agreed within about 5 cm⁻¹ (root mean square). So small a cell describes the lowest band poorly, and overstates a localised mode's participation ratio.", "columns": ["per cent of the modes", "their mean diffusivity in mm²/s", "per cent of the conductivity at 300 K", "their mean participation ratio at Γ", "per cent of the infrared intensity at Γ, by the Born charges of every cell"], "by_wavenumber_per_cm": {"0 to 50": [1.1, 1.07, 5.0, 0.17, 0.1], "50 to 100": [6.0, 0.568, 13.7, 0.26, 0.9], "100 to 150": [8.7, 0.459, 15.8, 0.31, 1.7], "150 to 200": [9.3, 0.398, 14.2, 0.38, 3.3], "200 to 250": [9.2, 0.347, 11.8, 0.4, 5.7], "250 to 300": [8.3, 0.307, 9.0, 0.4, 8.3], "300 to 350": [7.2, 0.27, 6.4, 0.36, 8.2], "350 to 400": [6.5, 0.232, 4.7, 0.33, 7.1], "400 to 450": [6.3, 0.211, 3.9, 0.29, 8.9], "450 to 500": [6.5, 0.238, 4.2, 0.28, 12.4], "500 to 550": [5.8, 0.237, 3.4, 0.27, 10.3], "550 to 600": [5.0, 0.234, 2.6, 0.23, 8.4], "600 to 650": [4.9, 0.208, 2.0, 0.2, 8.2], "650 to 700": [4.4, 0.184, 1.4, 0.17, 5.9], "700 to 750": [4.4, 0.169, 1.2, 0.16, 4.8], "750 to 800": [3.4, 0.113, 0.6, 0.1, 2.9], "800 to 850": [2.2, 0.059, 0.2, 0.05, 2.0], "850 to 900": [0.6, 0.031, 0.0, 0.03, 0.7], "900 to 950": [0.2, 0.01, 0.0, 0.01, 0.2], "950 to 1000": [0.1, 0.004, 0.0, 0.01, 0.1]}}, "dielectric_response": {"method": "Perturbation theory in r²SCAN+rVV10 by our DFT code, on a shifted 2×2×2 mesh, with the ions' part from the harmonic modes at Γ. One soft mode can dominate that part in a cell, so these are medians over every cell.", "known_error": "These weren't themselves checked against measurements. In 356 oxide cells both constants were a median 2% above those of a method in VASP, whose static constant erred by about 25% against measured oxides. That one was 1.6 to 1.8 times too high for five of nine films with much La or Zr, and only 0.4 to 0.6 of the four highest measured constants, those of Nb₂O₅, SrTa₂O₆, LaLuO₃ and a bismuth borate.", "electronic_dielectric_constant": 3.84, "static_dielectric_constant": 13.1, "mean_born_charges_e": {"Ge": 3.51, "Mg": 2.17, "O": -1.98, "Sn": 4.0}}, "run_times": ["r²SCAN+rVV10 relaxation, perturbation theory with a field and Allen–Feldman sums in our DFT code, 6 runs (99 to 102 atoms): 546 to 710 s each on 16 vCPUs (AMD EPYC)."]}